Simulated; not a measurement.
{"formula": "Sr3Zn4Sn4", "space_group": "Immm", "property": "electric field gradients and quadrupole couplings", "method": {"name": "r²SCAN", "program": "dft", "known_error": "In our tests on 74 crystals, 83 quadrupole couplings of various elements lay typically 10% from the measured ones, and within 25% four times in five, though small ones can be far off."}, "notes": ["The gradients are for atoms at rest. Vzz is the tensor's principal value of largest size. A coupling is the size of eQVzz/h, for the isotope's tabulated quadrupole moment Q (Stone, IAEA, INDC(NDS)-0833, 2021). A site's number counts its element's sites in the structure's order.", "Spin–orbit coupling is left out, which can move the gradients at and beside Sn. In our tests it moved some heavy elements' by next to nothing, and Bi's in Bi₂Se₃ by over half."], "caution": "Some of these results are doubtful; see the notes after them.", "structure": {"cell": {"a": 4.577, "b": 4.695, "c": 27.229}, "sites": [["Sr", "2a", 0, 0, 0], ["Sr", "4j", 0.5, 0, 0.1445], ["Zn", "4i", 0, 0, 0.4546], ["Zn", "4j", 0.5, 0, 0.3094], ["Sn", "4i", 0, 0, 0.2493], ["Sn", "4j", 0.5, 0, 0.4055]], "relaxed_in": "r²SCAN", "starting_structure": "a calculated one from the Alexandria database"}, "values": {"sites": {"Sr1": {"Vzz_1e21_V_per_m2": 1.98, "asymmetry": 0.47, "isotope": "87Sr", "quadrupole_coupling_size_MHz": 14.6, "highest_NQR_line_MHz": 2.39}, "Sr2": {"Vzz_1e21_V_per_m2": 1.61, "asymmetry": 0.23, "isotope": "87Sr", "quadrupole_coupling_size_MHz": 11.9, "highest_NQR_line_MHz": 1.98}, "Zn1": {"Vzz_1e21_V_per_m2": 7.86, "asymmetry": 0.26, "Vzz_axis": "along b", "isotope": "67Zn", "quadrupole_coupling_size_MHz": 23.2, "highest_NQR_line_MHz": 6.86}, "Zn2": {"Vzz_1e21_V_per_m2": -3.05, "asymmetry": 0.1, "Vzz_axis": "along c (towards a neighbouring Sn)", "isotope": "67Zn", "quadrupole_coupling_size_MHz": 9.0, "highest_NQR_line_MHz": 2.69}, "Sn1": {"Vzz_1e21_V_per_m2": -18.0, "asymmetry": 0.2}, "Sn2": {"Vzz_1e21_V_per_m2": 4.35, "asymmetry": 0.34}}}, "ground_state": {"method": "r²SCAN", "program": "dft", "energy_above_hull_meV_per_atom": 46, "magnetic_order": "none"}, "notes_on_the_results": {"notes": ["At Sr1, Sr2, Sn1 and Sn2, a coarser mesh of k-points may change the gradient by up to a quarter, or by 0.04 × 10²¹ V/m² where it is small.", "The remaining notes are on the crystal's structure and ground state.", "Another structure of this formula, one from Alexandria in space group Immm too but with its atoms arranged differently, lies 25 meV per atom below the crystal."]}, "run_times": {"this_property": ["r²SCAN single point with electric field gradients (11 atoms, 675 k-points): 14 s on 16 vCPUs (Intel Xeon).", "r²SCAN single point with electric field gradients (11 atoms, 324 k-points): 37 s on 4 vCPUs (AMD EPYC).", "Together these used 6.2 vCPU-minutes."]}}